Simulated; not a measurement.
{"formula": "Ba4B11O20F", "space_group": "Cmc2_1", "property": "the band gap in LAK, TASK, mTASK or HLE17, semilocal stand-ins for a hybrid", "method": {"name": "a meta-GGA made for gaps, starting from the crystal as relaxed in r²SCAN", "program": "VASP 6.6.1", "settings": {"functional": "LAK"}, "run_in": "LAK", "in_general": "Each meta-GGA is self-consistent on the ground state's structure and magnetic order, without spin–orbit coupling. Against measured gaps, our mean signed errors for s–p semiconductors and for insulators over 4.5 eV were: TASK +0.1 and −0.5 eV, mTASK +0.4 and +0.5, LAK −0.2 and −2.4, HLE17 −0.3 and −1.7, and r²SCAN −0.6 and −2.5. All were low for oxides with empty d shells, and TASK averaged −0.7 in oxides and fluorides. VASP gives the levels, and our own scripts find the band edges. Any check in GPAW calls Libxc through a wrapper of our own for LAK and HLE17, and makes some of its PAW files afresh."}, "values": {"band_gap_in_LAK_in_eV": 5.39, "excess_of_the_least_direct_gap_over_the_band_gap_in_LAK_in_eV": 0}, "structure": {"cell": {"a": 18.841, "b": 10.727, "c": 8.648}, "sites": [["Ba", "4a", 0, 0.0845, 0], ["Ba", "4a", 0, 0.3283, 0.3689], ["Ba", "8b", 0.1728, 0.2519, 0.7037], ["B", "4a", 0, 0.3279, 0.7795], ["B", "8b", 0.0652, 0.4167, 0.0112], ["B", "8b", 0.148, 0.2536, 0.1033], ["B", "8b", 0.1627, 0.0993, 0.3143], ["B", "8b", 0.1798, 0.032, 0.0493], ["B", "8b", 0.19, 0.4671, 0.0295], ["O", "4a", 0, 0.2421, 0.6663], ["O", "4a", 0, 0.4761, 0.0544], ["O", "8b", 0.063, 0.369, 0.8481], ["O", "8b", 0.08, 0.3129, 0.1144], ["O", "8b", 0.1224, 0.4878, 0.5188], ["O", "8b", 0.1425, 0.1435, 0.0029], ["O", "8b", 0.1535, 0.0794, 0.4688], ["O", "8b", 0.1652, 0.0014, 0.214], ["O", "8b", 0.1713, 0.2185, 0.262], ["O", "8b", 0.203, 0.3409, 0.0395], ["O", "8b", 0.2434, 0.4471, 0.5291], ["F", "4a", 0, 0.0888, 0.2957]], "relaxed_in": "r²SCAN", "starting_structure": "a measured one from the Crystallography Open Database"}, "notes_on_the_results": {"notes": ["Band gap in LAK, by VASP, on the structure that r²SCAN gave: 5.39 eV, direct, at Γ.", "Band gap in r²SCAN itself, by our DFT code in the ground state: 5.59 eV, direct, at Γ."]}, "run_times": {"this_calculation": ["VASP, LAK ground state and band-edge search (72 atoms, 16 k-points): 72 min on 16 vCPUs (AMD EPYC)."]}}